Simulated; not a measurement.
{"formula": "Ba3Np2O4N3", "space_group": "P-1", "property": "relaxed structure and formation energy", "method": {"name": "r²SCAN", "program": "dft", "known_error": "On compounds of Pa to Cm in our tests, with or without rVV10, it missed over 50 measured formation enthalpies by 0.07 to 0.08 eV per atom and 147 volumes by 2.2% on average."}, "notes": ["A learned potential took the relaxation's first steps, and DFT finished it. No distortion of lower symmetry was looked for, except any that an order of spins or orbitals brings, so the crystal may be unstable against one.", "In our tests the cohesive energies of Th to Cm missed by up to 1 eV per atom.", "A label such as Ba1 counts that element's sites, in the structure's order.", "The formation energy is relative to bcc Ba, α-Np, O₂ molecules and N₂ molecules.", "A partly filled 5f shell has several states in r²SCAN, and a calculation can end in one that is up to 0.1 eV per atom above the lowest, with another gap and another ranking of the magnetic orders. An order of the 5f electrons can distort a crystal far more here than it really does: in our tests it strained a cubic one by 3.5%.", "The moments on neptunium are the spins alone, without the orbital moment, which opposes the spin and is usually as large or larger. The real moments on neptunium, and their order, may be quite different, or they may vanish.", "Neptunium has no stable isotope, so this crystal is radioactive.", "r²SCAN can choose the wrong magnetic order, or give one to a crystal that really has none."], "values": {"formation_energy_eV_per_atom": -2.434, "cohesive_energy_eV_per_atom": 5.81, "band_gap_eV": 0.98, "gap_is_direct": false, "least_direct_gap_eV": 1.1, "density_g_per_cm3": 7.84, "volume_Å3_per_atom": 17.51, "magnetic_order": "antiferromagnetic", "kind_of_order_is_decided_in_this_method": true, "net_moment_μB_per_formula_unit": 0.0, "dimensions_of_bonding": 3, "is_polar": false, "nearest_neighbours_Å": {"Np–N": 1.94, "Np–O": 2.07, "Ba–O": 2.58}, "neighbours": {"Ba1 and Ba2": "7 O at 2.58 to 3.51 Å and 2 N at 2.90 to 3.00 Å", "Ba3": "4 O (2 at 2.85 to 2.87 and 2 at 3.30 to 3.31 Å) and 8 N at 2.94 to 3.27 Å [BaO₄N₈ cuboctahedron]", "Np1": "3 N (2 at 1.94 and 1 at 2.33 Å, the nearest two 179° apart) and 3 O (1 at 2.21, 1 at 2.24 and 1 at 2.25 Å) [NpN₃O₃ octahedron, uneven bonds, angles 86 to 92°]", "Np2": "3 N (1 at 1.97, 1 at 2.36 and 1 at 2.37 Å) and 3 O (1 at 2.07, 1 at 2.24 and 1 at 2.25 Å) [NpN₃O₃ octahedron, uneven bonds]", "O1": "2 Np at 2.25 Å (169° apart) and 4 Ba at 2.85 to 2.99 Å", "O2": "1 Np at 2.21 Å and 5 Ba (3 at 2.58 to 2.84 and 2 at 3.40 to 3.51 Å)", "O3": "1 Np at 2.07 Å and 5 Ba at 2.74 to 3.33 Å", "O4": "2 Np at 2.24 Å (163° apart) and 4 Ba (2 at 2.74 to 2.76 and 2 at 3.30 to 3.31 Å)", "N1, N2 and N3": "2 Np (1 at 1.94 to 1.97 and 1 at 2.33 to 2.37 Å) (168 to 179° apart) and 4 Ba at 2.90 to 3.27 Å"}, "shortest_distances_of_other_pairs_Å": {"Ba–Np": 3.57}}, "structure": {"cell": {"a": 6.189, "b": 6.199, "c": 11.38, "alpha": 74.33, "beta": 89.76, "gamma": 88}, "sites": [["Ba", "2i", 0.2365, 0.4447, 0.1279], ["Ba", "2i", 0.2446, 0.076, 0.8702], ["Ba", "2i", 0.245, 0.2555, 0.4996], ["Np", "2i", 0.2517, 0.6501, 0.6968], ["Np", "2i", 0.2518, 0.8505, 0.3067], ["O", "2i", 0.001, 0.4077, 0.6763], ["O", "2i", 0.2196, 0.5007, 0.8952], ["O", "2i", 0.2294, 0.9122, 0.1193], ["O", "2i", 0.4995, 0.886, 0.7253], ["N", "2i", 0.0255, 0.8721, 0.7015], ["N", "2i", 0.272, 0.788, 0.4856], ["N", "2i", 0.4749, 0.4253, 0.6933]], "relaxed_in": "r²SCAN", "before_relaxation": {"source": "a calculated one from the Alexandria database", "space_group": "Immm", "cell": {"a": 4.282, "b": 4.449, "c": 22.193}, "sites": [["Ba", "2a", 0, 0, 0], ["Ba", "4i", 0, 0, 0.1851], ["Np", "4i", 0, 0, 0.4034], ["O", "4i", 0, 0, 0.3064], ["O", "4j", 0.5, 0, 0.099], ["N", "2c", 0.5, 0.5, 0], ["N", "4j", 0.5, 0, 0.4021]]}}, "notes_on_the_results": {"notes": ["The crystal's relaxation began in space group Immm with 12 atoms in the primitive cell, and didn't keep that symmetry.", "Through their 7 O and 2 N, Ba1 and Ba2 each share faces with 5 Ba and 4 Np, edges with 4 Ba, and corners with 8 Ba and 1 Np. Through its 4 O and 8 N, Ba3 shares faces with 6 Ba and 8 Np, and corners with 12 Ba. Through its 3 O and 3 N, each Np shares faces with 8 Ba, and corners with 1 Ba and 5 Np (Np–N/O–Np 163 to 179°).", "No energy above the hull was calculated in this method.", "The band gap is indirect, from the zone-boundary point k = (0.5, 0.5, 0) to the zone-boundary point k = (0, 0, 0.5). The least direct gap lies at a point near k = (0.33, −0.37, 0.09). r²SCAN puts the filled 5f levels of neptunium too high and the empty ones too low, so the real gap may be much wider than r²SCAN's. Spin–orbit coupling, which is left out, splits the 5f bands of neptunium, and may change the band gap markedly. Here k is in the reciprocal axes of the conventional cell.", "The f electrons can settle in several states here, and a plain start needn't reach the lowest. So after a first relaxation and search of the magnetic orders, the DFT code searched for it, on coarse settings and with no symmetry imposed. The r²SCAN structure and order were then found again, starting from that search's orbitals. A lower state may still exist, as in a larger cell. Each search of the orbitals was also tried with a negligible U, of 10⁻⁶ eV, which can change where it ends. The crystal isn't compared with competing phases, since their orbitals weren't searched in that way. The ground state wasn't run with spin–orbit coupling, since such a run can't be started from chosen orbitals here."]}, "run_times": {"relaxation_and_ground_state": ["The learned potential PET-OMat, first guess at the structure, which DFT may not use (12 atoms): 15 s on 4 vCPUs (AMD EPYC).", "r²SCAN single point, 50 runs: from 33 s (12 atoms, 243 k-points, light settings) to 33 min (24 atoms, 96 k-points, spin-polarised) on 4 vCPUs (Intel Xeon), summing to 10 h.", "r²SCAN single point, 32 runs (spin-polarised): from 12 s (12 atoms, 243 k-points, light settings) to 9.1 min (24 atoms, 128 k-points, light settings) on 16 vCPUs, summing to 55 min.", "r²SCAN relaxation, 7 runs (spin-polarised): from 82 s (24 atoms, 48 k-points, 7 steps) to 20 min (24 atoms, 50 k-points, 20 steps) on 16 vCPUs, summing to 47 min.", "r²SCAN search for the lowest filling of the orbitals, 6 runs (24 atoms, 9 k-points, spin-polarised, light settings): 64 s to 18 min each on 4 vCPUs (Intel Xeon), summing to 36 min.", "r²SCAN single point with band energies, 2 runs (24 atoms, 96 k-points, spin-polarised): 4.8 min (bands at 67 k-points) and 13 min (bands at 184 k-points) on 16 vCPUs (Intel Xeon).", "Together these used 76 vCPU-hours."]}}